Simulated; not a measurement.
{"title": "InBr leaving (*As)₂(*AsH)InBr, on bare In₀.₅Ga₀.₅As(110) (after 1 HBr)", "sort": "desorption of a product", "process": "chemical etching, by neutral molecules or atoms in a vacuum, with no ions, light or solvent", "equation": "(*As)₂(*AsH)InBr → the surface without it + InBr(g)", "notation": "A star marks an atom that is bound to the rest of the solid, a dot a dangling bond, and (g) one molecule or atom in the gas.", "surface": "bare In₀.₅Ga₀.₅As(110). The surface had already been through *In + *As + HBr(g) → *In–Br + *As–H. Each earlier step gave the lowest such product that a search found, whatever its barrier.", "series": [{"series": "A surface atom desorbs with its end groups (the earlier steps: 1 × HBr on one cation; what leaves with it: Br)", "what_changes": "the surface and its site", "here": "bare In₀.₅Ga₀.₅As(110); In"}, {"series": "A surface atom desorbs with its end groups (the surface: bare In₀.₅Ga₀.₅As(110); the earlier steps: 1 × HX on one In; what leaves with it: X; the atom: In)", "what_changes": "the halogen X", "here": "Br"}], "method": {"slab": "The slab was cut from the bulk crystal, with 5 atomic layers and a bare, relaxed back. The lowest 2 are held. For this record DFT relaxed all but the 24 held atoms of the slab's 62 (Ga₁₅In₁₅As₃₀HBr), in a periodic cell of 10.16 by 14.35 Å at 90° (1.46 nm²) that is 25 Å high.", "dft": "Plane-wave PAW DFT, with a cutoff of 510 eV (around which the plane waves fade out), a 2×2 mesh of k-points shifted from Γ by 0.5 and 0.5 of a step, Gaussian smearing of 0.01 eV and a dipole correction. Each gas is one molecule in a box, at the same cutoff. Structures were converged on r²SCAN+rVV10's own forces, to 0.03 eV/Å unless a doubt says otherwise, by our optimiser, in which a learned potential only chooses the next point. Each energy is then a single point with a search for lower electronic states, magnetic ones included. The values in HSE06-D3(BJ), rev-vdW-DF2, RPBE and ωB97M-V are such single points on r²SCAN+rVV10's structures, and not those methods' own minima or saddles. RPBE has no dispersion term, so can put a state that dispersion binds, as it does a large adsorbed molecule, far too high. The values on a finer k-mesh are single points on the same structures.", "search": "Paths were searched with the potential PET-MAD (PET-MAD-S 1.6, learned from r²SCAN without spin), with D3(BJ) added. From 1 choice of reacting atoms it relaxed 283 poses with the bonds half made, tried to climb from 4 of them to saddles, and drove the bonds from 30 other starts, and found 30 paths, repeats included. 3 of the lowest paths were then tried in DFT. A path, or another reaction altogether, may exist. Beside those counts, a second search from 21 new starts, with another learned potential, offered DFT no further path. The lowest product was also sought by a second search, from new starts.", "zero_point_terms": "They are harmonic, from the vibrations of 13 atoms at and around the reacting bonds, with all the others held."}, "known_errors": ["This sort of step hasn't been checked against measurements. Where 17 saddles from the same search were set against experiments, mostly for small molecules on silicon and metals, r²SCAN+rVV10's energy from the gas was off by 0.38 eV on average (70% of their mean size), and too low in 16.", "In a random 44 steps with a whole barrier, a harder search from another seed moved that by a mean 0.04 eV (3%), and lowered no highest saddle by over 0.05 eV, but in two it found only a barrier 0.3 or 0.5 eV (5 or 48%) higher. Of eight with a partial or stray path, it lowered one by 1.05 eV (75% of those barriers' mean). Of 11 with no barrier, it gave a saddle in one. ", "Energies are electronic ones, extrapolated to no smearing, with no zero-point, thermal or entropy terms and no spin–orbit coupling. They hold for this slab and coverage, and the slab's size wasn't varied for this case.", "A surface that earlier steps prepared may not be in its lowest form. "], "doubts": ["The alloy is modelled as ordered, with alternate cube planes of In and Ga, so that the two alternate along the face's chains."], "reacting_bonds": {"mechanism_searched": "The reacting In atom and its Br are drawn away from every atom that holds them. They may rest on others before they desorb.", "where_the_product's_search_began": "directly", "bonds_to_break": ["In52–As37", "In52–As49", "In52–As60"]}, "outcome": "No path for this step was found, so the barrier is unknown. The search ended thus: “The path has a hump, beyond which no minimum was found.” The product is the lowest that a separate search with the potential found, relaxed by DFT.", "values": [{"quantity": "barrier", "definition": "No path was found.", "eV": null}, {"quantity": "reaction energy", "definition": "The energy of the products apart less that of the surface before the step. It's negative where the step releases energy. The surface after is the lowest of 2 relaxed forms.", "eV": {"r²SCAN+rVV10": 2.58, "HSE06-D3(BJ)": 2.86, "rev-vdW-DF2": 1.83, "RPBE": 1.1, "ωB97M-V": 2.72, "r²SCAN+rVV10 on a finer k-mesh": 2.58}, "agreement": "The slab's 4 methods with dispersion agree on the sign, and span 1.03 eV, or 40% of r²SCAN+rVV10's value. RPBE, without dispersion, has the same sign as r²SCAN+rVV10.", "zero_point_term_to_add_eV": {"r²SCAN+rVV10": -0.04}}], "states": {"about": "All of these are r²SCAN+rVV10's, unless a key names another method. An atom's number is its place in the cell, and a bonded neighbour is any atom within about 1.3 times the sum of the covalent radii, which at a saddle can be a mere contact. Energies count from the surface before the step, with any arriving gas far away. Stiff vibrations are the harmonic ones above 1300 cm⁻¹, of the atoms around the reacting bonds alone. A slab's gap and edges are those of the whole thin slab at its k-points, surface states and underside included, so they aren't the material's own. Those points omit Γ, so they can overstate even the slab's gap, and serve only to compare states. Where a molecule has no bound empty level, its LUMO is a state of its box. The dipole is the whole cell's, and is positive where its positive end is on top.", "in_order": [{"state": "the surface before the step", "is": "a minimum", "energy_eV": 0.0, "lengths_Å": {"In52–As37": 2.62, "In52–As49": 2.6, "In52–As60": 2.73}, "stiff_vibrations_per_cm": [2194], "bonded_neighbours_Å": {"As37": "Ga32 2.46, Ga43 2.47, In52 2.62, In40 2.63", "As49": "Ga55 2.42, Ga44 2.45, In52 2.60", "In52": "Br61 2.53, As49 2.60, As37 2.62, As60 2.73", "As60": "H62 1.51, Ga57 2.45, In41 2.65, In52 2.73"}, "bader_charges_e": {"As37": -0.79, "As49": -0.63, "In52": 0.98, "As60": -0.34}, "gap_eV": {"r²SCAN+rVV10": 1.66, "HSE06-D3(BJ)": 2.02}, "band_edges_from_the_vacuum_eV": {"r²SCAN+rVV10": {"highest_filled": -5.68, "lowest_empty": -4.02}, "HSE06-D3(BJ)": {"highest_filled": -5.85, "lowest_empty": -3.83}}, "dipole_e_Å": -0.24}, {"state": "the surface after the step", "is": "a minimum", "stiff_vibrations_per_cm": [2123], "bonded_neighbours_Å": {"As37": "Ga32 2.47, Ga43 2.49, As49 2.62, In40 2.84", "As49": "Ga55 2.48, Ga44 2.56, As37 2.62", "As60": "H62 1.53, Ga57 2.41, In41 2.64"}, "bader_charges_e": {"As37": -0.55, "As49": -0.31, "As60": -0.18}, "gap_eV": {"r²SCAN+rVV10": 1.23, "HSE06-D3(BJ)": 1.6}, "band_edges_from_the_vacuum_eV": {"r²SCAN+rVV10": {"highest_filled": -5.37, "lowest_empty": -4.13}, "HSE06-D3(BJ)": {"highest_filled": -5.51, "lowest_empty": -3.91}}, "dipole_e_Å": 0.02, "other_bonds_since_the_reactants": "As37–As49 formed"}, {"state": "the leaving gas", "is": "a molecule of InBr", "bonded_neighbours_Å": {"In52": "Br61 2.56"}, "bader_charges_e": {"In52": 0.63}, "homo_lumo_gap_eV": {"r²SCAN+rVV10": 4.09, "HSE06-D3(BJ)": 4.48}}]}, "structures": {"about": "Positions in Å of the reacting groups and the atoms that hold them, with the vacuum along +z. The minima and saddles are r²SCAN+rVV10's. The slab is periodic in its plane, so two bonded atoms may be printed a cell apart.", "the surface before the step": "Ga32 10.15 14.26 10.50; As37 9.29 13.13 12.51; In40 10.14 10.65 12.72; In41 13.57 15.46 12.58; Ga43 6.83 13.01 12.59; Ga44 10.15 17.77 12.60; As49 9.41 17.01 14.81; In52 9.95 14.47 14.67; Ga55 7.07 16.99 14.17; Ga57 13.97 11.97 14.09; As60 12.63 13.97 14.55; Br61 9.20 13.10 16.65; H62 13.39 14.59 15.71", "the surface after the step": "Ga32 10.14 14.29 10.46; As37 9.28 13.56 12.66; In40 10.25 10.89 12.84; In41 13.36 15.26 12.68; Ga43 6.85 13.04 12.54; Ga44 10.16 17.54 12.54; As49 9.39 15.71 14.16; Ga55 7.10 16.64 13.96; Ga57 14.08 12.08 14.14; As60 12.63 13.89 14.81; H62 13.77 14.55 15.59"}, "run_times": ["search for the lowest product with the learned potential PET-MAD and D3(BJ), 2 runs (62 atoms): 176 to 216 s each on 16 vCPUs (AMD EPYC).", "r²SCAN+rVV10 relaxation, with the learned potential PET-MAD choosing the steps, 8 runs (60 to 62 atoms): 41 to 315 s each on 16 vCPUs (AMD EPYC, AMD EPYC 9755, Intel Xeon).", "r²SCAN+rVV10 single point, with a search for lower electronic states, 9 runs (60 to 62 atoms): 79 to 331 s each on 16 vCPUs (AMD EPYC, AMD EPYC 9755, Intel Xeon, Intel Xeon 6975P-C).", "r²SCAN+rVV10 relaxation of a molecule in the DFT code, with the learned potential PET-MAD choosing the steps, 2 runs (2 atoms): 11 to 33 s each on 8 vCPUs (AMD EPYC, Intel Xeon).", "r²SCAN+rVV10 single point of a molecule in the DFT code, with a search for lower electronic states, 3 runs (2 atoms): 13 to 30 s each on 8 vCPUs (AMD EPYC, AMD EPYC 9755, Intel Xeon).", "relaxations with the learned potential PET-MAD and D3(BJ) (62 atoms): 99 s on 8 vCPUs (AMD EPYC).", "search for the step's paths with the learned potential PET-MAD and D3(BJ), 2 runs (62 atoms): 1,013 to 1,284 s each on 16 vCPUs (AMD EPYC).", "starts for a second search with the learned potential PET-MAD and D3(BJ), 2 runs (62 atoms): 95 to 127 s each on 8 vCPUs (AMD EPYC).", "searches for saddles and their ends with a learned potential, and not DFT, 2 runs (62 atoms): 30 to 39 s each on one shared H100.", "single points on a second search's paths with the learned potential PET-MAD and D3(BJ) (62 atoms): 19 s on 4 vCPUs (Intel Xeon).", "r²SCAN+rVV10 search for saddles and their ends in the DFT code, with the learned potential PET-MAD choosing the steps, 2 runs (62 atoms): 29,942 to 39,824 s each on 16 vCPUs (AMD EPYC, Intel Xeon 6975P-C).", "first guesses at the step's saddles with the learned potential PET-MAD and D3(BJ) (62 atoms): 190 s on 16 vCPUs (AMD EPYC).", "relaxations with a learned potential, and not DFT (60 atoms): 8 s on one shared H100.", "checks of the proposed structures with the learned potential PET-MAD and D3(BJ) (62 atoms): 21 s on 8 vCPUs (AMD EPYC).", "rev-vdW-DF2 single point of a molecule in the DFT code, with a search for lower electronic states (2 atoms): 13 s on 8 vCPUs (AMD EPYC 9755).", "RPBE single point of a molecule in the DFT code, with a search for lower electronic states (2 atoms): 10 s on 8 vCPUs (AMD EPYC 9755).", "HSE06-D3(BJ) single point of a molecule in the DFT code, with a search for lower electronic states (2 atoms): 17 s on 8 vCPUs (AMD EPYC 9755).", "ωB97M-V single point of a molecule in the DFT code, with a search for lower electronic states (2 atoms): 32 s on 8 vCPUs (AMD EPYC 9755).", "rev-vdW-DF2 single point, with a search for lower electronic states, 2 runs (60 to 62 atoms): 137 to 190 s each on 16 vCPUs (AMD EPYC 9755, Intel Xeon 6975P-C).", "RPBE single point, with a search for lower electronic states, 2 runs (60 to 62 atoms): 119 to 125 s each on 16 vCPUs (AMD EPYC 9755, Intel Xeon 6975P-C).", "HSE06-D3(BJ) single point, with a search for lower electronic states, 2 runs (60 to 62 atoms): 28 to 30 s each on one H100.", "ωB97M-V single point, with a search for lower electronic states, 2 runs (60 to 62 atoms): 66 to 68 s each on one H100.", "r²SCAN+rVV10 single point, with a search for lower electronic states, 2 runs (60 to 62 atoms): 306 to 393 s each on 32 vCPUs (AMD EPYC 9755, Intel Xeon Platinum 8488C).", "r²SCAN+rVV10 force constants by finite differences in the DFT code, 2 runs (60 to 62 atoms): 1,523 to 1,984 s each on 16 vCPUs (Intel Xeon 6975P-C).", "r²SCAN+rVV10 force constants by finite differences in the DFT code (2 atoms): 34 s on 8 vCPUs (AMD EPYC 9755)."]}